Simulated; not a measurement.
{"formula": "Nb3Au2", "space_group": "I4/mmm", "property": "orbital make-up of the electronic states", "method": {"name": "r²SCAN, with Löwdin's projections of the states", "program": "our DFT code", "known_error": "In our tests on 61 crystals, our DFT code and VASP agreed within 0.05 eV on a centre and 1 point on a share nine times in ten, but another choice of orbitals often changes a share by 10 to 60% of itself, and typically moves a centre by 0.1 eV, or by 0.3 for an early metal's d and 0.7 for a metal's p."}, "notes": ["Our DFT code projects the states on free atoms' orbitals, made orthogonal by Löwdin's method, and our own script averages over energy, so counts and shares are approximate.", "A shell's centre is the mean energy of the middle 80% of its filled states, over all its element's atoms, and its marks are the means around their 10% and 90% points. Its count includes its share of the bonds, so a formally empty shell has one too.", "Energies are from the Fermi level, and states are counted down to −12 eV, or −17 for Nb 4d. A shell may have gaps between its marks, so its centre is a mean and needn't be a level. Weight in a distant band can pull a mark far out, and the centre too.", "Densities of states are of both spins, and are converged to about 5%, except beside narrow peaks and in dips. Those at the Fermi level are averaged over about 0.1 eV, so beside a steep edge they take in its tail.", "The rest of the states lies in shells that aren't named, such as most elements' outer s, or in no orbital, as between the atoms. Most metals' empty p shells aren't projected on, so their neighbours' counts and shares take in part of that weight.", "These states are calculated without spin–orbit coupling, which would split Au 5d.", "The remaining notes are on the crystal's structure and ground state.", "A crystal with this formula and space group has been made, but this one began from another, predicted structure, and needn't have the same arrangement of atoms."], "values": {"filled_shells": {"Nb 4d": {"electrons_per_atom": 4.3, "centre_eV": -2.04, "lower_mark_eV": -5.4, "upper_mark_eV": -0.5}, "Au 5d": {"electrons_per_atom": 9.5, "centre_eV": -5.36, "lower_mark_eV": -6.7, "upper_mark_eV": -3.2}}, "states_at_the_fermi_level_per_eV_per_atom": 0.58, "mean_states_per_eV_per_atom_in_ranges_from_the_fermi_level": {"−1.5 to 0 eV": 0.85, "−0.3 to 0 eV": 0.68, "0 to 0.3 eV": 0.72, "0 to 1.5 eV": 0.63}, "shares_at_the_fermi_level_percent": {"Nb 4d": 73, "Au 5d": 10, "the rest": 17}, "states_at_the_fermi_level_per_eV_per_atom_of_its_element": {"Nb 4d": 0.71, "Au 5d": 0.14}}, "structure": {"cell": {"a": 2.826, "c": 21.951}, "sites": [["Nb", "2a", 0, 0, 0], ["Nb", "4e", 0, 0, 0.1979], ["Au", "4e", 0, 0, 0.402]], "relaxed_in": "r²SCAN", "starting_structure": "a calculated one from the Alexandria database"}, "ground_state": {"method": "r²SCAN", "program": "our DFT code", "energy_above_hull_meV_per_atom": 57, "magnetic_order": "none"}, "notes_on_the_results": {"notes": ["Within 1.5 eV of the Fermi level the density of states, per eV and atom and averaged over about 0.1 eV, is highest (1.23) at −1.35 eV. It stays above half of that from −2.98 to −1.02 eV, which reaches beyond those 1.5 eV. Within 1.5 eV of the Fermi level it is lowest (0.44) at +1.30 eV.", "The remaining notes are on the crystal's structure and ground state.", "The crystal lies 57 meV per atom above another structure of this formula, a measured one (COD 1510447) in space group I4/mmm too but with its atoms arranged differently."]}, "run_times": {"this_property": ["Our DFT code, r²SCAN single point with density of states (5 atoms, 13×13×13 k-mesh, 23×23×23 k-mesh for the density of states): 19 s on 16 vCPUs (AMD EPYC)."]}}